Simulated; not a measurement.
{"formula": "NdRhO3", "space_group": "Pnma", "property": "Raman spectrum", "method": {"name": "harmonic modes at Γ, from force constants, Born charges and Raman tensors by perturbation theory in r²SCAN, with Placzek's formula for a powder's areas at 532 nm and 300 K, off resonance", "program": "Our DFT code, with our own scripts for the modes, their symmetries and their areas", "known_error": "In our tests on 40 insulators, half of 110 measured Raman lines were met within 1.4%, and nine in ten within 7%; the line of largest area was the one that is measured strongest in 8 of 10 crystals (whose spectra we took from memory), and no efficiency was set against a measured one."}, "notes": ["Strongest means of largest area. Widths aren't calculated, and a narrow line may stand taller.", "Only a few kinds of bond are examined in naming a mode's motion, so it may also stretch others.", "Our tests of these vibrations against measurement had no crystal with a partly filled 4f shell in the core.", "The remaining notes are on the crystal's structure and ground state.", "Nd is calculated as trivalent, with its 4f electrons held in the core, so their moment and levels are left out. Its PAW file is pslibrary's, regenerated with an added f projector that was set by agreement with VASP."], "caution": "Some of these results are doubtful; see the notes after them.", "values": {"lines_allowed_by_symmetry": 24, "strongest_line_cm-1": 320, "strongest_line_percent_of_area": 23, "strongest_line_efficiency_1e-9_per_cm_per_sr": 1000, "total_efficiency_1e-9_per_cm_per_sr": 4600, "lines": [{"frequency_cm-1": 102, "symmetry": "Ag", "area_percent_of_strongest": 20, "kinetic_energy_and_motion": "Nd 93%"}, {"frequency_cm-1": 102, "symmetry": "B2g", "area_percent_of_strongest": "<1", "kinetic_energy_and_motion": "Nd 96%"}, {"frequency_cm-1": 141, "symmetry": "B3g", "area_percent_of_strongest": 1, "kinetic_energy_and_motion": "Nd 98%"}, {"frequency_cm-1": 148, "symmetry": "Ag", "area_percent_of_strongest": 2, "kinetic_energy_and_motion": "Nd 95%"}, {"frequency_cm-1": 149, "symmetry": "B1g", "area_percent_of_strongest": "<1", "kinetic_energy_and_motion": "Nd 75%, O 25%"}, {"frequency_cm-1": 172, "symmetry": "B2g", "area_percent_of_strongest": 17, "kinetic_energy_and_motion": "Nd 97%"}, {"frequency_cm-1": 251, "symmetry": "B1g", "area_percent_of_strongest": "<1", "kinetic_energy_and_motion": "O 81%, Nd 19%"}, {"frequency_cm-1": 257, "symmetry": "Ag", "area_percent_of_strongest": 23, "kinetic_energy_and_motion": "O 97%"}, {"frequency_cm-1": 262, "symmetry": "B3g", "area_percent_of_strongest": "<1", "kinetic_energy_and_motion": "O 99%"}, {"frequency_cm-1": 296, "symmetry": "B2g", "area_percent_of_strongest": 32, "kinetic_energy_and_motion": "O 99%"}, {"frequency_cm-1": 320, "symmetry": "Ag", "area_percent_of_strongest": 100, "kinetic_energy_and_motion": "O 96%"}, {"frequency_cm-1": 372, "symmetry": "B2g", "area_percent_of_strongest": "<1", "kinetic_energy_and_motion": "O 97%"}, {"frequency_cm-1": 408, "symmetry": "Ag", "area_percent_of_strongest": 41, "kinetic_energy_and_motion": "O 97%"}, {"frequency_cm-1": 413, "symmetry": "B1g", "area_percent_of_strongest": 12, "kinetic_energy_and_motion": "O 94%"}, {"frequency_cm-1": 453, "symmetry": "B2g", "area_percent_of_strongest": 56, "kinetic_energy_and_motion": "O 97%"}, {"frequency_cm-1": 457, "symmetry": "B3g", "area_percent_of_strongest": 2, "kinetic_energy_and_motion": "O 99%"}, {"frequency_cm-1": 458, "symmetry": "Ag", "area_percent_of_strongest": 74, "kinetic_energy_and_motion": "O 99%"}, {"frequency_cm-1": 502, "symmetry": "B2g", "area_percent_of_strongest": 24, "kinetic_energy_and_motion": "O 100%"}, {"frequency_cm-1": 565, "symmetry": "B1g", "area_percent_of_strongest": "<1", "kinetic_energy_and_motion": "O 100%; stretches Rh–O"}, {"frequency_cm-1": 567, "symmetry": "Ag", "area_percent_of_strongest": 26, "kinetic_energy_and_motion": "O 100%; stretches Rh–O"}, {"frequency_cm-1": 567, "symmetry": "B3g", "area_percent_of_strongest": 2, "kinetic_energy_and_motion": "O 100%; stretches Rh–O"}, {"frequency_cm-1": 573, "symmetry": "B2g", "area_percent_of_strongest": 7, "kinetic_energy_and_motion": "O 100%; stretches Rh–O"}, {"frequency_cm-1": 611, "symmetry": "B3g", "area_percent_of_strongest": "<1", "kinetic_energy_and_motion": "O 100%; stretches Rh–O"}, {"frequency_cm-1": 616, "symmetry": "B1g", "area_percent_of_strongest": 1, "kinetic_energy_and_motion": "O 100%; stretches Rh–O"}], "optical_modes_by_where_symmetry_allows_them": {"Raman": "7Ag + 5B1g + 7B2g + 5B3g", "infrared": "9B1u + 7B2u + 9B3u", "neither Raman nor infrared": "8Au"}, "mean_electronic_permittivity": 9.13}, "structure": {"cell": {"a": 5.825, "b": 7.792, "c": 5.367}, "sites": [["Nd", "4c", 0.0759, 0.25, 0.4755], ["Rh", "4a", 0, 0, 0], ["O", "4c", 0.4667, 0.25, 0.6086], ["O", "8d", 0.1965, 0.5525, 0.6859]], "relaxed_in": "r²SCAN", "starting_structure": "a measured one from the Crystallography Open Database"}, "ground_state": {"method": "r²SCAN", "program": "our DFT code", "energy_above_hull_meV_per_atom": 0, "magnetic_order_without_4f_moments": "none"}, "notes_on_the_results": {"notes": ["The line at 458 cm⁻¹ is 74% as strong as the strongest, so the calculation's error could make them change places.", "In the vibration at 320 cm⁻¹, with the largest move of an atom taken as 0.1 Å, the first-order changes of length include 0.00 to +0.02 Å for Rh–O (2.04 to 2.08 Å long, and changing most at 2.04) and −0.09 to 0.00 Å for Nd–O (2.32 to 2.71 Å long, and changing most at 2.39).", "For the three strongest lines, the sites with at least 15% of the kinetic energy are: O1 (93%) in the Ag line at 320 cm⁻¹; O1 (68%) and O2 (31%) in the Ag line at 458 cm⁻¹; O1 (62%) and O2 (35%) in the B2g line at 453 cm⁻¹. An element's sites are numbered in the structure's order.", "With a least direct gap of only 0.91 eV in r²SCAN, the Raman strengths are rough, and in our test a gap of 1.2 eV gave ZnO the wrong strongest line. They grow fast as a gap narrows, so any error in the gap shows in them, and a laser of 2.33 eV that is near the real gap, or above it, gives other strengths, by resonance.", "A separate calculation of its harmonic spectrum, by frozen waves, found no imaginary mode at its own wavevectors.", "The remaining notes are on the crystal's structure and ground state.", "In our tests on compounds of Rh, Ir, Pd, Pt or Au with oxygen or a halogen, so narrow a gap in r²SCAN was typically 45 to 65% narrower than HSE06's, which may itself be too wide."]}, "run_times": {"this_property": ["Our DFT code, r²SCAN DFPT Γ-point phonons, permittivity and Born charges with their ground state (20 atoms, 96 k-points, 384-point k-mesh for the field's response in a reduced basis): 17 min on 16 vCPUs (Intel Xeon).", "Our DFT code, r²SCAN DFPT Raman tensors and χ⁽²⁾ with their ground state (20 atoms, 60 k-points, 384-point k-mesh for the field's response in a reduced basis): 56 min on 16 vCPUs (Intel Xeon).", "Together these used 20 vCPU-hours."]}}